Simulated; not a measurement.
{"formula": "Cu2Al2TeS3", "space_group": "C2", "property": "Bader charges", "method": {"name": "r²SCAN, with Bader's analysis of the density", "program": "our DFT code", "known_error": "In our tests on over 100 crystals, our DFT code's and VASP's mean charges of an element differed by 0.01 e in the median, and by about 0.3 e at most, in perchlorates, where our DFT code's match a calculation with all the electrons."}, "notes": ["A Bader charge is not an oxidation state: in a salt it's usually smaller, and in an alloy it also counts how the atoms share the space.", "Our own script averages the atoms' charges, and gives any maximum of the density on a bond between two like atoms of a non-metal or metalloid to those atoms.", "The values leave out spin–orbit coupling.", "The remaining notes are on the crystal's structure and ground state.", "r²SCAN puts Cu's and Ag's filled d levels too high, so such a compound's gap is typically 0.6 to 1.1 eV too narrow, and can close."], "values": {"mean_charges_e": {"Cu": 0.46, "Al": 2.26, "Te": -1.14, "S": -1.43}, "mean_basin_volumes_Å3": {"Cu": 14.6, "Al": 5.9, "Te": 38.0, "S": 28.0}}, "structure": {"cell": {"a": 12.073, "b": 5.477, "c": 5.485, "beta": 116.09}, "sites": [["Cu", "4c", 0.1373, 0, 0.8612], ["Al", "4c", 0.1321, 0.5441, 0.4006], ["Te", "2a", 0, 0.2658, 0], ["S", "2b", 0, 0.7727, 0.5], ["S", "4c", 0.25, 0.2785, 0.7402]], "relaxed_in": "r²SCAN", "starting_structure": "a calculated one from the Open Quantum Materials Database"}, "ground_state": {"method": "r²SCAN", "program": "our DFT code", "energy_above_hull_meV_per_atom": 46, "magnetic_order": "none"}, "run_times": {"this_property": ["Our DFT code, r²SCAN single point with Bader charges (8 atoms, 245 k-points): 21 s on 4 vCPUs (AMD EPYC)."]}}